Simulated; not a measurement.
{"property": "core-level binding energies and their shifts (XPS)", "surface": "hydroxylated monoclinic HfO₂(001), with 7.6 bridging OH per nm²", "species": "What this step leaves on the surface.", "step": "First ligand exchange, on hydroxylated monoclinic HfO₂(001), with 7.6 bridging OH per nm²: Ti(OiPr)₄ binds at O–H and loses OiPr as iPrOH", "equation": "O–H* + Ti(OiPr)₄ → O–Ti(OiPr)₃* + iPrOH", "notation": "A star marks what is bound to the surface. OiPr is isopropoxo.", "molecules": ["Ti(OiPr)₄, tetraisopropoxotitanium (TTIP)", "iPrOH, isopropanol"], "structure_from": "r²SCAN+rVV10 in our DFT code relaxed it, after a search with a learned potential. In that functional the step's energy is -2.43 eV, where a negative one is downhill. That doesn't show that the step occurs, and the product may have lower forms.", "series": ["Core levels after a step on several surfaces: Ti(OiPr)₄ binds at X–H and loses OiPr as iPrOH, changing the surface", "Core levels after a step on hydroxylated monoclinic HfO₂(001), with 7.6 bridging OH per nm²: TiL₄ binds at O–H and loses L as HL, changing the ligand L", "Core levels after a step on hydroxylated monoclinic HfO₂(001), with 7.6 bridging OH per nm²: Ti(OiPr)₄ loses one OiPr after another, the first as it arrives from the gas, changing the number of ligands already lost"], "slab": "The slab was cut from the bulk crystal, with 4 trilayers, of which the lowest is held. Water was split on it, at places that were sought with the learned potential PET-MAD and ranked in r²SCAN+rVV10. Its back has the same ending, which is held too. Here its cell has 75 O, 32 Hf, 36 H, Ti and 9 C in all, on 1.06 nm², which makes 0.95 of the added species per nm².", "definition": "A binding energy is the energy that takes one electron out of that atom's core shell, with the other electrons relaxed and the nuclei held, as in the main line of an X-ray photoelectron spectrum (XPS). It counts from the clean face's vacuum level, with the substrate's own lines held where they are on the clean face, as spectra are aligned in practice. A measured spectrum counts from the sample's Fermi level, and so lies several eV lower, so it's the distances between the lines here, the substrate's included, that compare with one. A shift is this line less the other, so that a positive one is a higher binding energy. Its initial-state part is the change in the depth of the shell's Kohn–Sham level without a hole, and its final-state part is the rest, which is negative where the hole is better screened. Satellites, multiplets and vibrations are left out.", "method": "Plane-wave PAW DFT in VASP 6.6.1, in r²SCAN, HSE06 and PBEsol, all on that one structure, with a cutoff of 450 eV, real-space projectors, Gaussian smearing of 0.05 eV, the Γ point, and the Coulomb kernel cut off across the vacuum. The PAW files are O, Hf_sv_GW, H, Ti_sv and C. Each energy is the difference of two self-consistent total energies, with and without the hole (ΔSCF). The hole is spherical and has no spin, and the rest of the core is frozen. The runs have no spin. The electron leaves the slab. Our own classical correction turns the thin slab, with a hole in every cell, into a thick solid with one hole. It treats the hole as a charge in a layered dielectric (after Komsa and Pasquarello, Phys. Rev. Lett. 110, 095505, 2013), whose permittivity is the slab's own answer to a field in r²SCAN. With a hole the bands' fillings are held, with few or no empty bands, so VASP's warnings of too few bands and of their order are expected. The energy is minimised until a step gains under 3 meV, or for at most 16 steps (twice, if those still gain over 30), in PBEsol from the ground state's orbitals, and then in each other functional from the last one's. That aims at the state which grows out of the ground state, though where the hole pulls an empty level down, electrons can drift into it. Charges are Bader's, from critic2, and count the hole's own. They're only a rough guide to a shift, since a hole makes its atom's basin swell, and the border between two atoms of one element moves easily. So a species' gain of Bader electrons overstates what the hole draws from the slab, most of all where its atom is bonded to the surface. A bond here is a distance within about 0.4 Å of the sum of two covalent radii.", "scale": "The calculation gives only differences, so each functional is made to match one measured line of each element, which no shift depends on: Ti 2p3/2 at 453.8 eV from the Fermi level in titanium (as given by the X-Ray Data Booklet), with HSE06 made to match r²SCAN on TiCl4 gas instead; O 1s at 539.9 eV in H2O gas (as given by Ozaki et al., 2016); C 1s at 290.84 eV in CH4 gas (as given by Wang and Chong, 2025); Hf 4f7/2 at 14.2 eV from the Fermi level in hafnium (as given by the X-Ray Data Booklet), with HSE06 made to match r²SCAN on HfCl4 gas instead. ", "known_errors": "Our lab check was on OH, water and small molecules on oxides, half of them on TiO₂. r²SCAN missed 14 measured shifts between two lines of one element in one sample by 0.30 eV on average, or 11% of their mean size (HSE06 by 0.31 eV and PBEsol by 0.29 eV), and by 1.1 at most, and had the right sign in 14 of the 14 of 0.2 eV or more. It missed 4 distances between lines of unlike elements by 0.34 eV on average, or 0.16% (HSE06 by 0.26 eV and PBEsol by 0.53 eV), and by 0.5 at most. That met our own marks. It had no case like this one, with such a species on this sort of substrate, so these values' errors may be larger. A transition metal's own line in a compound is less sure: r²SCAN missed 6 measured shifts of Ti, Cr, Fe and Co between gases by 0.45 eV on average, or 18% (HSE06 by 0.30 eV). The scale of Ti and Hf is set in a metallic crystal, and carries over to other materials less well. On such scales r²SCAN's binding energies of gases were off from measurements by -0.1 to +0.1 eV for Sn, -1.2 to -0.3 eV for Ti, -1.1 to -0.3 eV for Cr, +0.3 to +0.4 eV for Fe and +0.2 to +0.9 eV for Co (at most 0.3%), and no other element was tested. A distance between such a line and another element's has that error too, and shifts between like compounds should be surer. On the molecules by which we chose the PAW files, r²SCAN's shifts differed on average from those of all-electron PySCF, whose whole core relaxes, by 0.09 eV for Ti (3%; 3 molecules; 0.10 eV in the final-state part alone), 0.03 eV for O (2%; 8 molecules; 0.05 eV in the final-state part alone), 0.05 eV for C (1%; 10 molecules; 0.03 eV in the final-state part alone) and 0.04 eV for Hf (2%; 3 molecules; 0.25 eV in the final-state part alone). In tests on a few insulators and semiconductors, a line moved by 0.03 eV on average and 0.16 at most with the holes twice as far apart, at the same coverage (21 holes, in PBEsol); by 0.03 eV on average and 0.10 at most with a thicker slab (9 holes, in PBEsol); by 0.01 eV on average and 0.08 at most with a finer k-mesh (15 holes, in PBEsol); by 0.03 eV on average and 0.13 at most with a cutoff of 600 eV and exact projectors (9 holes, in r²SCAN). Between our thin slabs of one compound, the distance of the substrate's own lines from each other varies by up to about 0.4 eV (0.7 in SrTiO₃). No shift of a surface species from a free molecule was checked against measurements, and such a one also has the error of the face's vacuum level. The lines are for this coverage, and include the field of the species in the other cells. In three PBEsol tests outside metals, a quarter of the coverage moved a line by 0.14 to 0.37 eV, or 14 to 27% of the species' change to the vacuum level. A line also depends on its structure: bonds 0.02 Å shorter moved one molecule's Hf 4f by 0.22 eV.", "substrate": {"about": "Its own lines are of a hole on one atom near the clean slab's middle, which is only 5 Å under its outermost atoms, moved by their initial-state shifts to the mean of that element's atoms there.", "binding_energy_eV": {"Hf 4f7/2": {"r²SCAN": 21.39, "HSE06": 21.39, "PBEsol": 21.0}, "O 1s": {"r²SCAN": 535.3, "HSE06": 535.31, "PBEsol": 535.4}}, "standard_deviation_of_those_atoms'_levels_in_r²SCAN_eV": {"Hf": 0.03, "O": 0.16}, "electronic_permittivity_in_the_slab's_middle_in_r²SCAN": 4.3, "change_of_the_vacuum_level_from_the_clean_face's_in_r²SCAN_eV": -0.74}, "lines": [{"line": "Ti 2p3/2", "atom": "Ti1", "which_is": "Ti in C9H21O3Ti, bonded to 3 O, and to 3 O of the surface", "atoms_like_it_with_itself": 1, "bond_lengths_ang": {"O": [1.82, 1.82, 1.95], "surface O": [1.99, 2.11, 2.15]}, "height_over_the_clean_face's_outermost_heavy_atom_ang": 0.9, "binding_energy_eV": {"r²SCAN": 462.6, "HSE06": 462.84, "PBEsol": 462.19}, "shifts": [{"from": "free Ti(OiPr)4's Ti bonded to 4 O", "eV": {"r²SCAN": 0.3, "HSE06": 0.36, "PBEsol": 0.21}, "initial-state_part_in_r²SCAN_eV": 1.5, "final-state_part_in_r²SCAN_eV": -1.2}], "in_r²SCAN": {"bader_charge_without_and_with_the_hole_e": [2.3, 2.08], "species'_gain_of_bader_electrons_with_the_hole": 0.44, "correction_for_the_hole's_images_already_included_eV": 3.47}}, {"line": "O 1s", "atom": "O2", "which_is": "O in C9H21O3Ti, bonded to C and Ti, and to Hf of the surface", "atoms_like_it_with_itself": 1, "bond_lengths_ang": {"C": [1.45], "Ti": [1.95], "surface Hf": [2.24]}, "height_over_the_clean_face's_outermost_heavy_atom_ang": 0.9, "binding_energy_eV": {"r²SCAN": 536.33, "HSE06": 536.35, "PBEsol": 536.4}, "shifts": [{"from": "the substrate's own line", "eV": {"r²SCAN": 1.03, "HSE06": 1.04, "PBEsol": 1.0}, "initial-state_part_in_r²SCAN_eV": 0.62, "final-state_part_in_r²SCAN_eV": 0.41}, {"from": "free Ti(OiPr)4's O bonded to C and Ti", "eV": {"r²SCAN": 0.0, "HSE06": 0.02, "PBEsol": -0.03}, "initial-state_part_in_r²SCAN_eV": 1.02, "final-state_part_in_r²SCAN_eV": -1.02}], "in_r²SCAN": {"bader_charge_without_and_with_the_hole_e": [-1.21, -0.73], "species'_gain_of_bader_electrons_with_the_hole": 0.22, "correction_for_the_hole's_images_already_included_eV": 3.45}}, {"line": "C 1s", "atom": "C3", "which_is": "C in C9H21O3Ti, bonded to H, O and 2 C", "atoms_like_it_with_itself": 3, "bond_lengths_ang": {"H": [1.1], "O": [1.41], "C": [1.52, 1.52]}, "height_over_the_clean_face's_outermost_heavy_atom_ang": 2.8, "binding_energy_eV": {"r²SCAN": 291.43, "HSE06": 291.5, "PBEsol": 291.43}, "shifts": [{"from": "free Ti(OiPr)4's C bonded to H, O and 2 C", "eV": {"r²SCAN": -0.32, "HSE06": -0.33, "PBEsol": -0.36}, "initial-state_part_in_r²SCAN_eV": 0.61, "final-state_part_in_r²SCAN_eV": -0.93}], "in_r²SCAN": {"bader_charge_without_and_with_the_hole_e": [0.6, -0.51], "species'_gain_of_bader_electrons_with_the_hole": 0.16, "range_of_the_like_atoms'_initial-state_shifts_from_this_one_eV": [-0.09, 0.18], "correction_for_the_hole's_images_already_included_eV": 3.64}}, {"line": "O 1s", "atom": "O4", "which_is": "O in C9H21O3Ti, bonded to C and Ti", "atoms_like_it_with_itself": 2, "bond_lengths_ang": {"C": [1.41], "Ti": [1.82]}, "height_over_the_clean_face's_outermost_heavy_atom_ang": 1.7, "binding_energy_eV": {"r²SCAN": 535.89, "HSE06": 535.88, "PBEsol": 535.98}, "shifts": [{"from": "the substrate's own line", "eV": {"r²SCAN": 0.59, "HSE06": 0.57, "PBEsol": 0.57}, "initial-state_part_in_r²SCAN_eV": 0.27, "final-state_part_in_r²SCAN_eV": 0.32}, {"from": "free Ti(OiPr)4's O bonded to C and Ti", "eV": {"r²SCAN": -0.43, "HSE06": -0.45, "PBEsol": -0.46}, "initial-state_part_in_r²SCAN_eV": 0.67, "final-state_part_in_r²SCAN_eV": -1.1}], "in_r²SCAN": {"bader_charge_without_and_with_the_hole_e": [-1.15, -0.71], "species'_gain_of_bader_electrons_with_the_hole": 0.21, "range_of_the_like_atoms'_initial-state_shifts_from_this_one_eV": [0.0, 0.11], "correction_for_the_hole's_images_already_included_eV": 3.51}}, {"line": "C 1s", "atom": "C5", "which_is": "C in C9H21O3Ti, bonded to 3 H and C", "atoms_like_it_with_itself": 6, "bond_lengths_ang": {"H": [1.09, 1.09, 1.09], "C": [1.52]}, "height_over_the_clean_face's_outermost_heavy_atom_ang": 2.5, "binding_energy_eV": {"r²SCAN": 289.8, "HSE06": 289.82, "PBEsol": 289.76}, "shifts": [{"from": "free Ti(OiPr)4's C bonded to 3 H and C", "eV": {"r²SCAN": -0.35, "HSE06": -0.35, "PBEsol": -0.4}, "initial-state_part_in_r²SCAN_eV": 0.59, "final-state_part_in_r²SCAN_eV": -0.94}], "in_r²SCAN": {"bader_charge_without_and_with_the_hole_e": [-0.02, -1.13], "species'_gain_of_bader_electrons_with_the_hole": 0.12, "range_of_the_like_atoms'_initial-state_shifts_from_this_one_eV": [-0.04, 0.38], "correction_for_the_hole's_images_already_included_eV": 3.61}}, {"line": "O 1s", "atom": "O6", "which_is": "surface O bonded to H and 2 Hf, and to Ti of the species", "atoms_like_it_with_itself": 1, "bond_lengths_ang": {"H": [0.96], "Hf": [2.18, 2.33], "species Ti": [2.11]}, "height_over_the_clean_face's_outermost_heavy_atom_ang": 0.1, "binding_energy_eV": {"r²SCAN": 537.23, "HSE06": 537.27, "PBEsol": 537.18}, "shifts": [{"from": "the substrate's own line", "eV": {"r²SCAN": 1.92, "HSE06": 1.96, "PBEsol": 1.77}, "initial-state_part_in_r²SCAN_eV": 1.05, "final-state_part_in_r²SCAN_eV": 0.87}], "in_r²SCAN": {"bader_charge_without_and_with_the_hole_e": [-1.31, null], "correction_for_the_hole's_images_already_included_eV": 3.32}}, {"line": "Hf 4f7/2", "atom": "Hf7", "which_is": "surface Hf bonded to 6 O, and to O of the species", "atoms_like_it_with_itself": 1, "bond_lengths_ang": {"O": [2.01, 2.07, 2.14, 2.15, 2.15, 2.32], "species O": [2.24]}, "height_over_the_clean_face's_outermost_heavy_atom_ang": -1.1, "binding_energy_eV": {"r²SCAN": 21.26, "HSE06": 21.26, "PBEsol": 20.87}, "shifts": [{"from": "the substrate's own line", "eV": {"r²SCAN": -0.13, "HSE06": -0.12, "PBEsol": -0.13}, "initial-state_part_in_r²SCAN_eV": -0.24, "final-state_part_in_r²SCAN_eV": 0.11}], "in_r²SCAN": {"bader_charge_without_and_with_the_hole_e": [2.65, 2.8], "correction_for_the_hole's_images_already_included_eV": 3.23}}, {"line": "O 1s", "atom": "O8", "which_is": "surface O bonded to 2 Hf, and to Ti of the species", "atoms_like_it_with_itself": 2, "bond_lengths_ang": {"Hf": [2.05, 2.14], "species Ti": [1.99]}, "height_over_the_clean_face's_outermost_heavy_atom_ang": -0.8, "binding_energy_eV": {"r²SCAN": 534.81, "HSE06": 534.84, "PBEsol": 534.91}, "shifts": [{"from": "the substrate's own line", "eV": {"r²SCAN": -0.49, "HSE06": -0.47, "PBEsol": -0.49}, "initial-state_part_in_r²SCAN_eV": -0.43, "final-state_part_in_r²SCAN_eV": -0.06}], "in_r²SCAN": {"bader_charge_without_and_with_the_hole_e": [-1.28, -0.79], "range_of_the_like_atoms'_initial-state_shifts_from_this_one_eV": [0.0, 0.19], "correction_for_the_hole's_images_already_included_eV": 3.27}}], "agreement_of_the_functionals": {"shifts_whose_sign_they_agree_on": 9, "shifts_whose_sign_they_disagree_on": 0, "other_shifts_within_0.1_eV_of_zero_in_one_or_more": 1, "their_mean_span": "0.06 eV, or 11% of the shifts' mean size"}, "clean_face's_top_atoms'_binding_energies_in_r²SCAN_eV": ["O bonded to H and 2 Hf, 0.0 Å deep: 536.45", "Hf bonded to 6 O, 1.2 Å deep: 21.38", "Hf bonded to 7 O, 1.5 Å deep: 21.54", "O bonded to 2 Hf, 0.3 Å deep: 534.67", "O bonded to 3 Hf, 1.7 Å deep: 535.20", "O bonded to 4 Hf, 2.8 Å deep: 535.68", "O bonded to H and 2 Hf, 0.7 Å deep: 536.60"], "structure": {"about": "In Å, with z along the outward normal. The atoms with lines are numbered, and the rest of the species and the slab's nearest atoms follow.", "cell_ang": [[10.179, 0.0, 0.0], [0.0, 10.368, 0.0], [0.0, 0.0, 26.0]], "atoms": ["Ti1 0.00 0.00 0.00", "O2 -1.64 1.04 -0.02", "C3 -0.44 -2.42 1.87", "O4 -0.59 -1.54 0.78", "C5 -1.23 -3.68 1.60", "O6 1.63 -1.05 -0.85", "Hf7 -2.55 0.48 -1.99", "O8 -0.71 -0.58 -1.76", "C 1.04 -2.71 2.12", "H -2.27 -3.46 1.37", "H -0.78 -4.21 0.75", "H -1.20 -4.36 2.46", "H -0.85 -1.91 2.76", "H 1.44 -3.26 1.27", "H 1.59 -1.78 2.26", "H 1.16 -3.33 3.01", "C 3.27 1.26 1.31", "C 1.90 1.57 1.90", "C 1.92 1.48 3.42", "O 0.93 0.67 1.41", "H 4.04 1.89 1.76", "H 3.54 0.22 1.47", "H 3.30 1.46 0.23", "H 1.60 2.58 1.60", "H 2.24 0.48 3.73", "H 0.93 1.67 3.82", "H 2.62 2.21 3.83", "C -1.56 2.82 1.63", "C -2.33 1.62 1.11", "C -2.56 0.57 2.19", "H -2.17 3.37 2.35", "H -1.28 3.50 0.82", "H -0.64 2.50 2.13", "H -3.31 1.93 0.73", "H -3.17 1.00 2.99", "H -3.08 -0.29 1.78", "H -1.61 0.25 2.62", "H 2.09 -1.73 -0.36", "O -4.14 1.46 -1.26", "H -2.79 3.40 -0.58", "Hf 0.36 -2.20 -2.44", "O -1.37 2.04 -2.69", "O -3.15 -0.99 -3.45", "O 1.06 1.45 -1.19", "O -3.44 -1.14 -0.90", "Hf 2.50 0.45 -2.18", "H -0.15 -5.10 -1.19", "O -3.64 1.53 -3.75", "H 2.27 -6.93 -0.54", "O 1.16 -3.63 -1.22", "H -2.87 -1.74 -0.40", "H 4.92 0.13 -1.28", "O 1.92 -1.01 -3.47", "O -3.41 4.03 -0.97", "O -0.78 -5.74 -1.60", "O -0.37 -1.50 -4.37", "O 4.29 -0.55 -1.63", "O -1.35 -3.25 -2.71", "O 1.65 -6.32 -0.95", "O 3.68 2.02 -2.66", "O -3.97 -3.70 -1.22"]}, "run_times": ["the ground state of a slab in VASP, in PBEsol and then r²SCAN and then HSE06, with its answer to a field (153 atoms): 3,571 s on 16 vCPUs (AMD EPYC).", "a core hole of a slab in VASP, in PBEsol and then r²SCAN and then HSE06, 8 runs (153 atoms): 1,634 to 2,698 s each on 16 vCPUs (AMD EPYC, Intel Xeon)."]}